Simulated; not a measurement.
{"formula": "Sr3Bi2O", "space_group": "Pbam", "property": "relaxed structure and formation energy", "method": {"name": "r²SCAN+rVV10", "program": "our DFT code"}, "notes": ["A learned potential took the relaxation's first steps, and DFT finished it. No distortion of lower symmetry was looked for, except any that an order of spins or orbitals brings, so the crystal may be unstable against one.", "The hull is built from a list of measured and predicted phases of these elements, in the same method. Most of those were relaxed by a learned potential and then loosely by DFT, which in a few left the potential's cell as it was.", "Without spin–orbit coupling, which lowers free atoms of Tl, Pb, Bi and Po, the cohesive energy is too high.", "A label such as Sr1 counts that element's sites, in the structure's order.", "The formation energy is relative to fcc Sr (ferromagnetic in r²SCAN+rVV10, unlike the real metal; the moments lower that metal by about 8 meV per Sr atom), rhombohedral Bi and O₂ molecules."], "caution": "Some of these results are doubtful; see the notes after them.", "structure": {"cell": {"a": 12.034, "b": 12.451, "c": 4.868}, "sites": [["Sr", "4g", 0.0328, 0.1689, 0], ["Sr", "4g", 0.1786, 0.5222, 0], ["Sr", "4h", 0.2464, 0.7339, 0.5], ["Bi", "4h", 0.0106, 0.378, 0.5], ["Bi", "4h", 0.1216, 0.9693, 0.5], ["O", "4g", 0.2281, 0.1899, 0]], "relaxed_in": "r²SCAN+rVV10", "before_relaxation": {"source": "a guess, made by putting other elements into a known structure and scaling its cell", "space_group": "Pbam", "cell": {"a": 12.196, "b": 12.399, "c": 5.008}, "sites": [["Sr", "4g", 0.0273, 0.1739, 0], ["Sr", "4g", 0.1805, 0.5152, 0], ["Sr", "4h", 0.2441, 0.7412, 0.5], ["Bi", "4h", 0.0111, 0.3874, 0.5], ["Bi", "4h", 0.1127, 0.9817, 0.5], ["O", "4g", 0.2293, 0.1977, 0]]}}, "values": {"formation_energy_eV_per_atom": -1.631, "energy_above_hull_meV_per_atom": 74, "cohesive_energy_eV_per_atom": 3.93, "band_gap_eV": 0.0, "states_at_fermi_level_per_eV_per_atom": 0.05, "unenhanced_sommerfeld_coefficient_mJ_per_K2_per_mol_of_atoms": 0.12, "density_g_per_cm3": 6.35, "volume_Å3_per_atom": 30.39, "magnetic_order": "none", "formation_energy_with_spin_orbit_eV_per_atom": -1.621, "band_gap_with_spin_orbit_eV": 0.0, "states_at_fermi_level_with_spin_orbit_per_eV_per_atom": null, "dimensions_of_bonding": 3, "is_polar": false, "nearest_neighbours_Å": {"Sr–O": 2.36, "Bi–Bi": 3.02}, "neighbours": {"Sr1": "1 O at 2.36 Å and 6 Bi (2 at 3.51, 2 at 3.57 and 2 at 3.64 Å)", "Sr2": "1 O at 2.37 Å and 6 Bi (2 at 3.48, 2 at 3.56 and 2 at 3.64 Å)", "Sr3": "2 O at 2.51 Å (151° apart) and 4 Bi at 3.29 to 3.66 Å", "Bi1": "1 Bi at 3.05 Å and 8 Sr at 3.39 to 3.64 Å", "Bi2": "1 Bi at 3.02 Å and 8 Sr at 3.29 to 3.66 Å", "O": "4 Sr (1 at 2.36, 1 at 2.37 and 2 at 2.51 Å)"}, "shortest_distances_of_other_pairs_Å": {"Sr–Sr": 3.68}, "lowest_mixture_of_other_formulas": [{"formula": "Sr4Bi2O", "space_group": "I4mm", "share_of_atoms": 0.467, "formation_energy_eV_per_atom": -1.739, "structure_is_from": "the Materials Project"}, {"formula": "Sr2Bi3", "space_group": "Pnna", "share_of_atoms": 0.333, "formation_energy_eV_per_atom": -0.855, "structure_is_from": "the Materials Project"}, {"formula": "SrO", "space_group": "Fm-3m", "share_of_atoms": 0.2, "formation_energy_eV_per_atom": -3.043, "structure_is_from": "the Materials Project"}], "energy_above_that_mixture_meV_per_atom": 74}, "notes_on_the_results": {"notes": ["The values with spin–orbit coupling rest on a further run, with no atom moved. All the others leave it out. In our tests on six compounds, our DFT code and VASP differed by 0.01 eV per atom on average in the coupling's effect on the formation energy. The states vary steeply with energy near the Fermi level, so their average can be far from the density at that level itself.", "The states at the Fermi level are averaged over about 0.1 eV. Its bands overlap so little that this average may be what gives it most of them, so they and the Sommerfeld coefficient are only rough.", "Another structure of this formula, one from Alexandria in space group Cmcm, lies 32 meV per atom below the crystal. That structure has a formation energy of −1.663 eV per atom and 30.5 Å³ per atom, and is listed with 12 atoms in its primitive cell. On its own mesh of k-points, that structure's gap is zero in r²SCAN+rVV10.", "No moments survive from a start with parallel spins.", "It has no gap, as the valence and conduction bands overlap, by at least 0.04 eV.", "With spin–orbit coupling it has no gap, as the valence and conduction bands overlap by at least 0.07 eV. Without it there is none, as they overlap by at least 0.04 eV. The two overlaps come from different k-points, so a change in them needn't all be the coupling's.", "Its bands, in r²SCAN+rVV10, touch or overlap only slightly, and that functional can close a real gap."], "on_the_method": {"known_error": "On compounds with a large volume per atom in our tests, it missed measured formation enthalpies by 0.06 eV per atom and volumes by 1.7% on average. Its competing phases and elements may have used any of our builds. Put on one zero, their energies agreed within 0.13 meV per atom in nine of ten, but about one magnetic run in fifty ended in another state."}}, "run_times": {"relaxation_and_ground_state": ["The learned potential PET-MAD, first guess at the structure, which DFT may not use (24 atoms): 9 s on 4 vCPUs (Intel Xeon).", "Our DFT code, r²SCAN+rVV10 single point (24 atoms, 12 k-points, spin-polarised): 65 s on 4 vCPUs (AMD EPYC).", "Our DFT code, r²SCAN+rVV10 single point, 3 runs (24 atoms): from 13 s (40 k-points, light settings) to 36 s (126 k-points) on 16 vCPUs (AMD EPYC), summing to 72 s.", "Our DFT code, r²SCAN+rVV10 relaxation (24 atoms, 72 k-points, 6 steps): 38 s on 16 vCPUs (AMD EPYC).", "Our DFT code, r²SCAN+rVV10 single point with band energies, 3 runs (24 atoms, 72 k-points): from 19 s (bands at 11 k-points) to 43 s (bands at 81 k-points) on 16 vCPUs (AMD EPYC), summing to 82 s.", "Our DFT code, r²SCAN+rVV10 single point with density of states (24 atoms, 32 k-points, 256-point k-mesh for the density of states): 27 s on 16 vCPUs (AMD EPYC).", "Our DFT code, r²SCAN+rVV10+SOC single point with density of states (24 atoms, 32 k-points, 256-point k-mesh for the density of states): 1.7 min on 16 vCPUs (AMD EPYC).", "Our DFT code, r²SCAN+rVV10+SOC single point with band energies (24 atoms, 32 k-points, bands at 13 k-points): 66 s on 16 vCPUs (AMD EPYC).", "Together these used 1.8 vCPU-hours."]}}